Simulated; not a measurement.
{"formula": "CaMgGe", "space_group": "Pnma", "property": "electric field gradients and quadrupole couplings", "method": {"name": "r²SCAN", "program": "dft", "known_error": "In our tests on 74 crystals, 83 quadrupole couplings of various elements lay typically 10% from the measured ones, and within 25% four times in five, though small ones can be far off."}, "notes": ["The gradients are for atoms at rest. Vzz is the tensor's principal value of largest size. A coupling is the size of eQVzz/h, for the isotope's tabulated quadrupole moment Q (Stone, IAEA, INDC(NDS)-0833, 2021)."], "caution": "The crystal's structure or ground state is in some doubt; see the notes after the results.", "structure": {"cell": {"a": 7.5, "b": 4.439, "c": 8.332}, "sites": [["Ca", "4c", 0.0198, 0.25, 0.1804], ["Mg", "4c", 0.1425, 0.25, 0.5632], ["Ge", "4c", 0.2691, 0.25, 0.8854]], "relaxed_in": "r²SCAN", "starting_structure": "a calculated one from the Materials Project"}, "values": {"sites": {"Ca": {"Vzz_1e21_V_per_m2": 1.17, "asymmetry": 0.25, "isotope": "43Ca", "quadrupole_coupling_size_MHz": 1.15, "highest_NQR_line_MHz": 0.245}, "Mg": {"Vzz_1e21_V_per_m2": 0.5, "asymmetry": 0.31, "Vzz_axis": "at 83° to its shortest bond (to Ge)", "isotope": "25Mg", "quadrupole_coupling_size_MHz": 2.42, "highest_NQR_line_MHz": 0.714}, "Ge": {"Vzz_1e21_V_per_m2": 5.13, "asymmetry": 0.16, "isotope": "73Ge", "quadrupole_coupling_size_MHz": 24.3, "highest_NQR_line_MHz": 4.04}}}, "ground_state": {"method": "r²SCAN", "program": "dft", "energy_above_hull_meV_per_atom": 0, "magnetic_order": "none"}, "notes_on_the_results": {"notes": ["The remaining notes are on the crystal's structure and ground state.", "Learned potentials relaxed some other structures of this formula and put them higher, and DFT didn't calculate them, so one may still be lower.", "In r²SCAN, a gap as narrow as this crystal's is often half the real one, or less."]}, "run_times": {"this_property": ["r²SCAN single point with electric field gradients (12 atoms, 144 k-points): 10 s on 4 vCPUs (AMD EPYC)."]}}